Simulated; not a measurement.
{"formula": "La2MnTiS6", "space_group": "P2_1/c", "property": "band gap and magnetic moments under pressure", "method": {"name": "r²SCAN, from cells of slightly less and more volume with the shape and atoms relaxed, at 0 K", "program": "dft", "known_error": "In our tests of r²SCAN on nine mostly stiff crystals without moments, the gap's dE/d ln V was on average 1.0 eV from the measured one and its dE/dP 7 meV per GPa, though a soft crystal's error per GPa can be many times that, and those tests say nothing of a magnet's slopes."}, "notes": ["The remaining notes are on the crystal's structure and ground state.", "r²SCAN can choose the wrong magnetic order, or give one to a crystal that really has none."], "caution": "The crystal's structure or ground state is in some doubt; see the notes after the results.", "values": {"gap_slope_with_pressure_meV_per_GPa": -26.4, "gap_slope_with_log_volume_eV": 2.02, "least_direct_gap_slope_with_log_volume_eV": 1.79, "log_moment_slope_with_log_volume": 0.15, "hydrostatic_bulk_modulus_GPa": 76.7}, "structure": {"cell": {"a": 6.456, "b": 7.115, "c": 11.352, "beta": 124.31}, "sites": [["La", "4e", 0.2149, 0.0964, 0.7488], ["Mn", "2a", 0, 0, 0], ["Ti", "2d", 0.5, 0, 0.5], ["S", "4e", 0.1386, 0.1827, 0.4495], ["S", "4e", 0.2716, 0.6971, 0.448], ["S", "4e", 0.3586, 0.0215, 0.2532]], "relaxed_in": "r²SCAN", "starting_structure": "a calculated one from the Alexandria database"}, "ground_state": {"method": "r²SCAN", "program": "dft", "energy_above_hull_meV_per_atom": 0, "band_gap_eV": 0.86, "magnetic_order": "antiferromagnetic"}, "notes_on_the_results": {"notes": ["With 2% less and more volume (steps of 0.02 in ln V), and the shape and atoms relaxed, in the same magnetic order, the pressure changes by +1.59 and −1.47 GPa, which is a bulk modulus of 76.7 GPa. Each 1% of volume changes a by 0.46%, b by 0.26% and c by 0.36%, and the angles too.", "The r²SCAN gap changes by −41 meV when squeezed and by +40 meV when stretched, so dE/d ln V is 2.02 eV and dE/dP is −26.4 meV per GPa.", "The least direct gap changes by −36 meV when squeezed and by +35 meV when stretched, so its dE/d ln V is 1.79 eV and its dE/dP is −23.3 meV per GPa.", "The integral of the spin density's size, which is 0.49 μB per atom, changes by −0.31% when squeezed and by +0.29% when stretched, so d ln m/d ln V is 0.15.", "The remaining notes are on the crystal's structure and ground state.", "Without a U, the gap in r²SCAN of a compound with moments on an open d shell can be several times too narrow."]}, "run_times": {"this_property": ["r²SCAN relaxation in a fixed cell, 9 runs (40 atoms, 48 k-points, spin-polarised): from 2.3 min (2 steps) to 3.4 min (4 steps) on 16 vCPUs (AMD EPYC), summing to 25 min.", "r²SCAN single point with band energies, 3 runs (40 atoms, 48 k-points, bands at 53 k-points, spin-polarised): 2.5 to 2.9 min each on 16 vCPUs (AMD EPYC), summing to 8.2 min.", "Together these used 8.8 vCPU-hours."]}}